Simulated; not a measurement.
{"series": "Core levels after adsorption of the disubstituted silanes, SiH2X2, on bare CoSi₂(111), ending in a Si–Co–Si trilayer", "what_changes": "the group X", "about": "These values are gathered from the members' own records, and the series may have further members that aren't given here. A pair of members is compared in the methods that have both. The methods disagree on it if two put it in opposite orders, each by more than any stated margin, and it's otherwise too close to tell if one is within that margin. Signs are counted likewise. A percentage is null where the mean size is within the margin. Agreement between methods doesn't show that they're right.", "quantities": [{"quantity": "Si 2p3/2 binding energy from the Fermi level, in eV", "methods_and_checks": ["Plane-wave PAW DFT in VASP 6.6.1, as the difference of total energies with and without a core hole, corrected on a surface for the hole's periodic images. Each functional takes the same structure, which r²SCAN+rVV10 in our DFT code relaxed, mostly from a learned potential's proposal. Each element's binding energies are tied to one measured line, so the functionals' agreement on their size shows little, and it's their changes between members that test them. The runs have a frozen core, and on our test molecules r²SCAN's 2p shifts of Al, Si, P and S were on average 6 to 7% larger than all-electron PySCF's, by up to 0.6 eV, and some metals' were off by as large a share or more. A small shift whose initial- and final-state parts nearly cancel can be off by a larger one. A member with unlike atoms of an element gives the sort that its note names. Unless the quantity names an element, that atom can be of another element from one member to the next, as the one that binds comes first. Outside metals each face has its own zero, its vacuum level, so a change of binding energy between faces includes that of their potentials, and spectra wouldn't show it as it stands. Members can differ in their site and coverage, and their own records have the known errors."], "members": [{"member": "SiH2I2", "note": "2p3/2 of Si in SiH2I2, bonded to 2 H and 2 I; its sort is unchecked against measurements", "r²SCAN": 101.03, "RPBE": 100.95, "PBEsol": 100.99}, {"member": "SiH2(NMe2)2", "note": "2p3/2 of Si in SiH2(NMe2)2, bonded to 2 H and 2 N, and to Co of the surface; its own record has a doubt; its sort is unchecked against measurements", "r²SCAN": 99.9, "RPBE": 99.96, "PBEsol": 99.96}, {"member": "SiH2(NEt2)2", "note": "2p3/2 of Si in SiH2(NEt2)2, bonded to 2 H and 2 N, and to Co of the surface; its own record has a doubt; its sort is unchecked against measurements", "r²SCAN": 99.85, "RPBE": 99.91, "PBEsol": 99.92}, {"member": "SiH2(NHtBu)2", "note": "2p3/2 of Si in SiH2(NHtBu)2, bonded to 2 H and 2 N; its sort is unchecked against measurements", "r²SCAN": 101.05, "RPBE": 101.06, "PBEsol": 101.01}], "agreement": {"margin": 0.1, "all methods": {"on_each_member's_sign": {"agree": 4, "disagree": 0}, "on_each_pair's_order": {"agree": 4, "disagree": 0, "too_close_to_tell": 2}}, "RPBE against r²SCAN": {"on_each_member's_sign": {"agree": 4, "disagree": 0}, "on_each_pair's_order": {"agree": 4, "disagree": 0, "too_close_to_tell": 2}, "mean_difference": 0.0125, "mean_absolute_difference_as_percent_of_the_mean_size": 0.1, "mean_absolute_difference_in_changes_between_members_as_percent_of_their_mean_size": 9.9}, "PBEsol against r²SCAN": {"on_each_member's_sign": {"agree": 4, "disagree": 0}, "on_each_pair's_order": {"agree": 4, "disagree": 0, "too_close_to_tell": 2}, "mean_difference": 0.0125, "mean_absolute_difference_as_percent_of_the_mean_size": 0.1, "mean_absolute_difference_in_changes_between_members_as_percent_of_their_mean_size": 9.1}}}, {"quantity": "shift of the named atom's line from the free molecule's, in eV", "methods_and_checks": ["Plane-wave PAW DFT in VASP 6.6.1, as the difference of total energies with and without a core hole, corrected on a surface for the hole's periodic images. Each functional takes the same structure, which r²SCAN+rVV10 in our DFT code relaxed, mostly from a learned potential's proposal. Each element's binding energies are tied to one measured line, so the functionals' agreement on their size shows little, and it's their changes between members that test them. The runs have a frozen core, and on our test molecules r²SCAN's 2p shifts of Al, Si, P and S were on average 6 to 7% larger than all-electron PySCF's, by up to 0.6 eV, and some metals' were off by as large a share or more. A small shift whose initial- and final-state parts nearly cancel can be off by a larger one. A member with unlike atoms of an element gives the sort that its note names. Unless the quantity names an element, that atom can be of another element from one member to the next, as the one that binds comes first. Outside metals each face has its own zero, its vacuum level, so a change of binding energy between faces includes that of their potentials, and spectra wouldn't show it as it stands. Members can differ in their site and coverage, and their own records have the known errors."], "members": [{"member": "SiH2I2", "note": "2p3/2 of Si in SiH2I2, bonded to 2 H and 2 I; counted from free SiH2I2's Si bonded to 2 H and 2 I; its sort is unchecked against measurements", "r²SCAN": -1.7, "RPBE": -1.84, "PBEsol": -1.78}, {"member": "SiH2(NMe2)2", "note": "2p3/2 of Si in SiH2(NMe2)2, bonded to 2 H and 2 N, and to Co of the surface; counted from free SiH2(NMe2)2's Si bonded to 2 H and 2 N; its own record has a doubt; its sort is unchecked against measurements", "r²SCAN": -1.15, "RPBE": -1.24, "PBEsol": -1.12}, {"member": "SiH2(NEt2)2", "note": "2p3/2 of Si in SiH2(NEt2)2, bonded to 2 H and 2 N, and to Co of the surface; counted from free SiH2(NEt2)2's Si bonded to 2 H and 2 N; its own record has a doubt; its sort is unchecked against measurements", "r²SCAN": -0.97, "RPBE": -1.06, "PBEsol": -0.94}, {"member": "SiH2(NHtBu)2", "note": "2p3/2 of Si in SiH2(NHtBu)2, bonded to 2 H and 2 N; counted from free SiH2(NHtBu)2's Si bonded to 2 H and 2 N; its sort is unchecked against measurements", "r²SCAN": 0.07, "RPBE": -0.05, "PBEsol": 0.0}], "agreement": {"margin": 0.1, "all methods": {"on_each_member's_sign": {"agree": 3, "disagree": 0, "too_close_to_tell": 1}, "on_each_pair's_order": {"agree": 6, "disagree": 0}}, "RPBE against r²SCAN": {"on_each_member's_sign": {"agree": 3, "disagree": 0, "too_close_to_tell": 1}, "on_each_pair's_order": {"agree": 6, "disagree": 0}, "mean_difference": -0.11, "mean_absolute_difference_as_percent_of_the_mean_size": 11.3, "mean_absolute_difference_in_changes_between_members_as_percent_of_their_mean_size": 3.3}, "PBEsol against r²SCAN": {"on_each_member's_sign": {"agree": 3, "disagree": 0, "too_close_to_tell": 1}, "on_each_pair's_order": {"agree": 6, "disagree": 0}, "mean_difference": -0.0225, "mean_absolute_difference_as_percent_of_the_mean_size": 5.4, "mean_absolute_difference_in_changes_between_members_as_percent_of_their_mean_size": 7.8}}}, {"quantity": "shift from the substrate's own line, of a surface atom that the species has changed, in eV", "methods_and_checks": ["Plane-wave PAW DFT in VASP 6.6.1, as the difference of total energies with and without a core hole, corrected on a surface for the hole's periodic images. Each functional takes the same structure, which r²SCAN+rVV10 in our DFT code relaxed, mostly from a learned potential's proposal. Each element's binding energies are tied to one measured line, so the functionals' agreement on their size shows little, and it's their changes between members that test them. The runs have a frozen core, and on our test molecules r²SCAN's 2p shifts of Al, Si, P and S were on average 6 to 7% larger than all-electron PySCF's, by up to 0.6 eV, and some metals' were off by as large a share or more. A small shift whose initial- and final-state parts nearly cancel can be off by a larger one. A member with unlike atoms of an element gives the sort that its note names. Unless the quantity names an element, that atom can be of another element from one member to the next, as the one that binds comes first. Outside metals each face has its own zero, its vacuum level, so a change of binding energy between faces includes that of their potentials, and spectra wouldn't show it as it stands. Members can differ in their site and coverage, and their own records have the known errors."], "members": [{"member": "SiH2I2", "note": "2p3/2 of surface Co bonded to 7 Si, and to I of the species; its sort is unchecked against measurements", "r²SCAN": -0.34, "RPBE": -0.35, "PBEsol": -0.32}, {"member": "SiH2(NMe2)2", "note": "2p3/2 of surface Co bonded to 7 Si, and to Si of the species; its own record has a doubt; its sort is unchecked against measurements", "r²SCAN": 0.11, "RPBE": 0.09, "PBEsol": 0.09}, {"member": "SiH2(NEt2)2", "note": "2p3/2 of surface Co bonded to 7 Si, and to Si of the species; its own record has a doubt; its sort is unchecked against measurements", "r²SCAN": 0.1, "RPBE": 0.08, "PBEsol": 0.07}, {"member": "SiH2(NHtBu)2", "note": "2p3/2 of surface Si bonded to 3 Co, and to N of the species; its sort is unchecked against measurements", "r²SCAN": -0.02, "RPBE": -0.04, "PBEsol": 0.0}], "agreement": {"margin": 0.1, "all methods": {"on_each_member's_sign": {"agree": 1, "disagree": 0, "too_close_to_tell": 3}, "on_each_pair's_order": {"agree": 3, "disagree": 0, "too_close_to_tell": 3}}, "RPBE against r²SCAN": {"on_each_member's_sign": {"agree": 1, "disagree": 0, "too_close_to_tell": 3}, "on_each_pair's_order": {"agree": 5, "disagree": 0, "too_close_to_tell": 1}, "mean_difference": -0.0175, "mean_absolute_difference_as_percent_of_the_mean_size": 12.3, "mean_absolute_difference_in_changes_between_members_as_percent_of_their_mean_size": 2.0}, "PBEsol against r²SCAN": {"on_each_member's_sign": {"agree": 1, "disagree": 0, "too_close_to_tell": 3}, "on_each_pair's_order": {"agree": 3, "disagree": 0, "too_close_to_tell": 3}, "mean_difference": -0.0025, "mean_absolute_difference_as_percent_of_the_mean_size": 15.8, "mean_absolute_difference_in_changes_between_members_as_percent_of_their_mean_size": 12.9}}}, {"quantity": "N 1s binding energy from the Fermi level, in eV", "methods_and_checks": ["Plane-wave PAW DFT in VASP 6.6.1, as the difference of total energies with and without a core hole, corrected on a surface for the hole's periodic images. Each functional takes the same structure, which r²SCAN+rVV10 in our DFT code relaxed, mostly from a learned potential's proposal. Each element's binding energies are tied to one measured line, so the functionals' agreement on their size shows little, and it's their changes between members that test them. The runs have a frozen core, and on our test molecules r²SCAN's 2p shifts of Al, Si, P and S were on average 6 to 7% larger than all-electron PySCF's, by up to 0.6 eV, and some metals' were off by as large a share or more. A small shift whose initial- and final-state parts nearly cancel can be off by a larger one. A member with unlike atoms of an element gives the sort that its note names. Unless the quantity names an element, that atom can be of another element from one member to the next, as the one that binds comes first. Outside metals each face has its own zero, its vacuum level, so a change of binding energy between faces includes that of their potentials, and spectra wouldn't show it as it stands. Members can differ in their site and coverage, and their own records have the known errors."], "members": [{"member": "SiH2(NMe2)2", "note": "1s of N in SiH2(NMe2)2, bonded to 2 C and Si, and to Si of the surface; its own record has a doubt; its sort is unchecked against measurements", "r²SCAN": 398.68, "RPBE": 398.73, "PBEsol": 398.88}, {"member": "SiH2(NEt2)2", "note": "1s of N in SiH2(NEt2)2, bonded to 2 C and Si, and to Si of the surface; its own record has a doubt; its sort is unchecked against measurements", "r²SCAN": 398.43, "RPBE": 398.48, "PBEsol": 398.63}, {"member": "SiH2(NHtBu)2", "note": "1s of N in SiH2(NHtBu)2, bonded to H, C and Si, and to Si of the surface; its sort is unchecked against measurements", "r²SCAN": 399.14, "RPBE": 399.15, "PBEsol": 399.23}], "agreement": {"margin": 0.1, "all methods": {"on_each_member's_sign": {"agree": 3, "disagree": 0}, "on_each_pair's_order": {"agree": 3, "disagree": 0}}, "RPBE against r²SCAN": {"on_each_member's_sign": {"agree": 3, "disagree": 0}, "on_each_pair's_order": {"agree": 3, "disagree": 0}, "mean_difference": 0.0367, "mean_absolute_difference_as_percent_of_the_mean_size": 0.0, "mean_absolute_difference_in_changes_between_members_as_percent_of_their_mean_size": 5.6}, "PBEsol against r²SCAN": {"on_each_member's_sign": {"agree": 3, "disagree": 0}, "on_each_pair's_order": {"agree": 3, "disagree": 0}, "mean_difference": 0.163, "mean_absolute_difference_as_percent_of_the_mean_size": 0.0, "mean_absolute_difference_in_changes_between_members_as_percent_of_their_mean_size": 15.5}}}, {"quantity": "C 1s binding energy from the Fermi level, in eV", "methods_and_checks": ["Plane-wave PAW DFT in VASP 6.6.1, as the difference of total energies with and without a core hole, corrected on a surface for the hole's periodic images. Each functional takes the same structure, which r²SCAN+rVV10 in our DFT code relaxed, mostly from a learned potential's proposal. Each element's binding energies are tied to one measured line, so the functionals' agreement on their size shows little, and it's their changes between members that test them. The runs have a frozen core, and on our test molecules r²SCAN's 2p shifts of Al, Si, P and S were on average 6 to 7% larger than all-electron PySCF's, by up to 0.6 eV, and some metals' were off by as large a share or more. A small shift whose initial- and final-state parts nearly cancel can be off by a larger one. A member with unlike atoms of an element gives the sort that its note names. Unless the quantity names an element, that atom can be of another element from one member to the next, as the one that binds comes first. Outside metals each face has its own zero, its vacuum level, so a change of binding energy between faces includes that of their potentials, and spectra wouldn't show it as it stands. Members can differ in their site and coverage, and their own records have the known errors."], "members": [{"member": "SiH2(NMe2)2", "note": "1s of C in SiH2(NMe2)2, bonded to 3 H and N; its own record has a doubt; its sort is unchecked against measurements", "r²SCAN": 285.25, "RPBE": 285.28, "PBEsol": 285.26}, {"member": "SiH2(NEt2)2", "note": "1s of C in SiH2(NEt2)2, bonded to 2 H, N and C; its own record has a doubt; its sort is unchecked against measurements", "r²SCAN": 285.35, "RPBE": 285.37, "PBEsol": 285.39}, {"member": "SiH2(NHtBu)2", "note": "1s of C in SiH2(NHtBu)2, bonded to N and 3 C; the mean of 1 at 286.25 and 1 at 286.26 in r²SCAN; its own record has a doubt; its sort is unchecked against measurements. With a hole in every cell the work function is under 2 eV, so the species probably draws too many electrons.", "r²SCAN": 286.25, "RPBE": 286.29, "PBEsol": 286.36}], "agreement": {"margin": 0.1, "all methods": {"on_each_member's_sign": {"agree": 3, "disagree": 0}, "on_each_pair's_order": {"agree": 2, "disagree": 0, "too_close_to_tell": 1}}, "RPBE against r²SCAN": {"on_each_member's_sign": {"agree": 3, "disagree": 0}, "on_each_pair's_order": {"agree": 2, "disagree": 0, "too_close_to_tell": 1}, "mean_difference": 0.03, "mean_absolute_difference_as_percent_of_the_mean_size": 0.0, "mean_absolute_difference_in_changes_between_members_as_percent_of_their_mean_size": 2.0}, "PBEsol against r²SCAN": {"on_each_member's_sign": {"agree": 3, "disagree": 0}, "on_each_pair's_order": {"agree": 2, "disagree": 0, "too_close_to_tell": 1}, "mean_difference": 0.0533, "mean_absolute_difference_as_percent_of_the_mean_size": 0.0, "mean_absolute_difference_in_changes_between_members_as_percent_of_their_mean_size": 10.0}}}]}